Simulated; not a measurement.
{"formula": "Sc8Ni2Au", "space_group": "C2/m", "property": "magnetic ground state among collinear orders", "method": {"name": "r²SCAN", "program": "dft", "known_error": "On metals with no moment on V to Ni or in an f shell in our tests, it told rightly whether a magnet has a net moment or is an antiferromagnet in 4 of 7, gave moments to 7 of 18 that have no magnetic order, and made weak magnets' moments several times too large. Its competing phases and elements may have used any of our builds. Put on one zero, their energies agreed within 0.13 meV per atom in nine of ten, but about one magnetic run in fifty ended in another state."}, "notes": ["The moments are spins alone, and a site's is that within a sphere whose radius is about 0.4 of its atom's shortest bond.", "A label such as Sc1 counts that element's sites, in the structure's order.", "The values with spin–orbit coupling rest on a further run, with no atom moved and the spins started along c. All the others leave it out.", "r²SCAN can give a metal moments that are too large, or that the real one lacks, and can choose the wrong order."], "caution": "Some of these results are doubtful; see the notes after them.", "structure": {"cell": {"a": 16.517, "b": 3.362, "c": 8.415, "beta": 101.8}, "sites": [["Sc", "4i", 0.1581, 0, 0.5026], ["Sc", "4i", 0.1818, 0, 0.8811], ["Sc", "4i", 0.3705, 0, 0.8352], ["Sc", "4i", 0.4697, 0, 0.3011], ["Ni", "4i", 0.2534, 0, 0.2791], ["Au", "2a", 0, 0, 0]], "relaxed_in": "r²SCAN", "starting_structure": "a calculated one from the Alexandria database"}, "values": {"magnetic_order": "antiferromagnetic", "kind_of_order_is_decided_in_this_method": true, "net_moment_μB_per_formula_unit": 0.0, "site_moments_μB": {"Sc1": [0.05, -0.05], "Sc2": [0.17, -0.17], "Sc3": [0.07, -0.07], "Sc4": [0.39, -0.39], "Ni": [0.05, -0.05]}, "with_spin_orbit": {"sizes_of_spin_moments_μB": {"Sc": {"from": 0.06, "to": 0.4}}}, "without_it_on_the_same_k_points": {"sizes_of_spin_moments_μB": {"Sc": {"from": 0.05, "to": 0.39}}}, "list_of_orders": [{"order": "the ground state's order (spins opposed in all of the Sc2–Sc2 pairs at 3.18 Å, all of the Sc4–Sc4 pairs at 3.30 Å and all at 5.34 Å)", "energy_meV_per_magnetic_atom": -13.1}, {"order": "spins opposed in all of the Sc2–Sc2 pairs at 3.18 Å, none of the Sc4–Sc4 pairs at 3.30 Å and all at 5.34 Å", "energy_meV_per_magnetic_atom": -13.0}, {"order": "spins opposed in all of the Sc2–Sc2 pairs at 3.18 Å, all of the Sc4–Sc4 pairs at 3.30 Å and none at 5.34 Å", "energy_meV_per_magnetic_atom": -11.2}, {"order": "parallel spins", "energy_meV_per_magnetic_atom": 0}]}, "ground_state": {"method": "r²SCAN", "program": "dft", "energy_above_hull_meV_per_atom": 97}, "notes_on_the_results": {"notes": ["By their coarse meshes of k-points, the list's energies can be several meV off.", "Spins are opposed in all of the Sc4–Sc4 pairs at 3.29 Å and in none at 3.36 Å. The spins form alternating (001) layers, 3.3 to 5.0 Å apart.", "This is the lowest state found from 27 collinear starts. The list's distances and energies, per magnetic atom, are from rougher runs with fewer k-points, on the structure relaxed from parallel spins. With the two compared states relaxed and with the full k-points, this state lies 14.7 meV per magnetic atom below parallel spins. The list leaves out further states, from −7.7 up. The atoms that count as magnetic here are 1/4 of the Sc."]}}